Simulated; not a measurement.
{"formula": "Sr2MoO4", "space_group": "Pbca", "property": "magnetic ground state among collinear orders", "method": {"name": "r²SCAN+U (U = 2.7 eV on Mo)", "program": "dft", "known_error": "On oxides and halides with a U in our tests, it told rightly whether a magnet has a net moment or is an antiferromagnet in 158 of 184, missed measured ordered moments by 0.3 μB on average, and gave an order to 10 of 11 that really have none. Its competing phases and elements may have used one too. Put on one zero, their energies agreed within 0.13 meV per atom in nine of ten, but about one magnetic run in fifty ended in another state."}, "notes": ["The moments are spins alone, and a site's is that within a sphere whose radius is about 0.4 of its atom's shortest bond. That holds only a third to three quarters of a 4d or 5d ion's spin.", "The crystal's structure is within 0.1 Å of space group Cmce.", "The gap in r²SCAN+U may be too narrow, but a U on Mo or W can also open a gap in a crystal that is really a metal."], "caution": "Some of these results are doubtful; see the notes after them.", "structure": {"cell": {"a": 5.646, "b": 12.471, "c": 5.756}, "sites": [["Sr", "8c", -0.0004, 0.1442, 0.4887], ["Mo", "4a", 0, 0, 0], ["O", "8c", -0.0011, 0.6621, 0.4638], ["O", "8c", 0.2452, 0.5112, 0.7448]], "relaxed_in": "r²SCAN+U (U = 2.7 eV on Mo)", "starting_structure": "a calculated one from the Alexandria database"}, "values": {"magnetic_order": "antiferromagnetic", "kind_of_order_is_decided_in_this_method": true, "net_moment_μB_per_formula_unit": 0.0, "site_moments_μB": {"Mo": [1.01, -1.01]}, "list_of_orders": [{"order": "spins opposed in half of the Mo–Mo pairs at 3.98 Å, all at 5.56 Å, half at 6.93 Å and half at 6.96 Å", "energy_meV_per_magnetic_atom": -30}, {"order": "spins opposed in half of the Mo–Mo pairs at 3.98 Å, none at 5.56 Å, all at 6.93 Å and half at 6.96 Å", "energy_meV_per_magnetic_atom": -6.6}, {"order": "spins opposed in half of the Mo–Mo pairs at 3.98 Å, none at 5.56 Å, half at 6.93 Å and half at 6.96 Å", "energy_meV_per_magnetic_atom": -5.8}, {"order": "spins opposed in half of the Mo–Mo pairs at 3.98 Å, none at 5.56 Å, none at 6.93 Å and half at 6.96 Å", "energy_meV_per_magnetic_atom": -5.1}, {"order": "parallel spins", "energy_meV_per_magnetic_atom": 0}, {"order": "the ground state's order (spins opposed in all of the Mo–Mo pairs at 3.98 Å, none at 5.56 Å, all at 6.93 Å and none at 6.96 Å)", "energy_meV_per_magnetic_atom": 0.1}]}, "ground_state": {"method": "r²SCAN+U", "program": "dft", "energy_above_hull_meV_per_atom": 0}, "notes_on_the_results": {"notes": ["By their coarse meshes of k-points, the list's energies can be several meV off.", "Spins are opposed in all of the Mo–Mo pairs at 4.03 Å and in none at 5.65 Å. The spins form alternating (100) layers, 2.8 Å apart. The pairs that O bridges at over 140° are Mo–O–Mo at 4.03 Å (172°), all opposed.", "This is the lowest state found from 15 collinear starts. The list's distances and energies, per Mo, are from rougher runs with fewer k-points, on the structure relaxed from parallel spins. With the two compared states relaxed and with the full k-points, this state lies 84 meV per Mo below parallel spins. The order that is lowest in the list was relaxed too, and ended clearly higher. The list leaves out further states, from −3.8 up.", "This order ends lower than in the list, after a relaxation that strains the crystal by up to 1.9% and shifts atoms by up to 0.06 Å.", "The electrons with a U may settle in several states, and this is the lowest that a search found in this cell."]}}